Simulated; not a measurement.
{"formula": "CsPdRu2O8", "space_group": "C2/m", "property": "magnetic ground state among collinear orders", "method": {"name": "r²SCAN", "program": "dft", "known_error": "On insulators without a U in our tests, it told rightly whether a magnet has a net moment or is an antiferromagnet in 124 of 135, missed measured ordered moments by 0.4 μB on average, and gave an order to 9 of 22 that really have none. Its competing phases and elements may have used any of our builds. Put on one zero, their energies agreed within 0.13 meV per atom in nine of ten, but about one magnetic run in fifty ended in another state."}, "notes": ["The moments are spins alone, and a site's is that within a sphere whose radius is about 0.4 of its atom's shortest bond. That holds only a third to three quarters of a 4d or 5d ion's spin.", "A label such as O1 counts that element's sites, in the structure's order."], "caution": "Some of these results are doubtful; see the notes after them.", "structure": {"cell": {"a": 8.215, "b": 5.928, "c": 8.523, "beta": 102.54}, "sites": [["Cs", "2a", 0, 0, 0], ["Pd", "2c", 0, 0, 0.5], ["Ru", "4i", 0.4078, 0, 0.696], ["O", "4i", 0.247, 0, 0.516], ["O", "4i", 0.3265, 0, 0.8664], ["O", "8j", 0.0236, 0.254, 0.6821]], "relaxed_in": "r²SCAN", "starting_structure": "a calculated one from the Alexandria database"}, "values": {"magnetic_order": "antiferromagnetic", "kind_of_order_is_decided_in_this_method": true, "net_moment_μB_per_formula_unit": 0.0, "site_moments_μB": {"Pd": [0.37, -0.37], "Ru": [0.51, -0.51], "O1": [0.15, -0.15], "O2": [0.18, -0.18], "O3": [0.04, -0.04]}, "list_of_orders": [{"order": "Pd opposed to Ru (spins opposed in all of the Pd–Ru pairs at 3.43 Å, all at 3.56 Å, none of the Ru–Ru pairs at 3.94 Å and none at 5.11 Å) (0.5 μB on Pd and 0.4 μB on Ru)", "energy_meV_per_magnetic_atom": 0}, {"order": "spins opposed in all of the Pd–Ru pairs at 3.43 Å, all at 3.56 Å, none of the Ru–Ru pairs at 3.94 Å and all at 5.11 Å (0.5 μB on Pd and 0.4 μB on Ru)", "energy_meV_per_magnetic_atom": 0.1}, {"order": "the ground state's order (spins opposed in none of the Pd–Ru pairs at 3.43 Å, all at 3.56 Å, none of the Ru–Ru pairs at 3.94 Å and all at 5.11 Å)", "energy_meV_per_magnetic_atom": 7.0}]}, "ground_state": {"method": "r²SCAN", "program": "dft", "energy_above_hull_meV_per_atom": 87}, "notes_on_the_results": {"notes": ["By their coarse meshes of k-points, the list's energies can be several meV off.", "Spins are parallel out to 3.40 Å, and opposed in all of the Pd–Ru pairs at 3.56 Å and in none of the Ru–Ru pairs at 3.96 Å.", "This is the lowest state found from 14 collinear starts. The list's distances and energies, per Pd or Ru atom, are from rougher runs with fewer k-points, on the structure relaxed from parallel spins. With the two compared states relaxed and with the full k-points, this state lies 2.6 meV per Pd or Ru atom below the state that parallel spins led to. The order that is lowest in the list ends 2.6 meV per Pd or Ru atom above this one. Some spins of a parallel start turned over by themselves, so there is no relaxed parallel state to compare with. The list leaves out further states, from +8.2 up.", "Without a U, the gap in r²SCAN of a compound with moments on an open d shell can be several times too narrow.", "The ground state leaves out spin–orbit coupling, which is strong on Ru, and can change or remove the moments, and with them the order and any gap."]}}